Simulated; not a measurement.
{"series": "Guests making the same hops into vacancies of amorphous W₅₀Si₂₀N₃₀, in which only the guest changes", "guest": "V", "host": "amorphous W₅₀Si₂₀N₃₀", "what": "One V atom on a site of W, hopping into a vacancy of that site's element beside it. A real glass needn't diffuse by vacancies, which can close up, above all when it's warm.", "method": "Plane-wave PAW DFT in our DFT code, in neutral cells at the host's own lattice, with a Gaussian smearing of 0.1 eV and no vibrational terms. r²SCAN relaxed the atoms to about 0.025 eV/Å, and ran climbing-image elastic bands to 0.06, at the one k-point (¼, ¼, ¼) and without the program's default test that a top has only one unstable direction. Its energies are single points with a search for lower electronic states, on a shifted 2×2×2 mesh, with a smooth cutoff centred on 510 eV, and are extrapolated to no smearing. PBEsol and RPBE have the same structures, scaled to the host's volume in that functional, with no relaxation or search of their own, so a very low barrier can come out negative. They start from r²SCAN's state, or for a foreign guest from V to Ni afresh, with a moment on it.", "search": "The learned potential PET-MAD-S 1.6 tried 24 random vacancies, each with up to three of its nearest like atoms. 24 stayed open at both ends of a hop with a barrier, and each took its easiest such hop. r²SCAN ran 12 of them for the host's own atom, and these are among those that it confirmed. So they aren't a fair sample of all its sites, and probably favour that atom over a guest. A guest starts from that atom's band. The potential also relaxed three bowed paths for it, and r²SCAN ran the lowest that went another way, if that was about as low. Other neighbours' hops, and the vacancy's way back round the guest, weren't tried.", "definitions": "The substitution energy is that of exchanging a host atom for the guest, with both elements as reservoirs. It and the binding count from any lower state to which the host relaxed once its atom was put back (host_settled_by_eV). A vacancy's formation energy is against its own element too. The binding is positive where the guest makes the vacancy cheaper to form. The barrier is the path's top over its start. The activation over the host's own atom is the guest's barrier, less that atom's on the same hop and less the binding. An element's reference is its crystal, relaxed in each functional: body-centred cubic V; body-centred cubic W. A rate is (kT/h) exp(−barrier/kT), with that prefactor assumed, for a guest that is already at the start. It ignores the hop back, and so is no rate of diffusion. Neighbours lie within 0.45 Å of the sum of the two covalent radii. Charges and volumes are Bader's, and are null where the program warned of unstable basins at or beside the guest, and for Be, whose charges proved erratic. Moments are Hirshfeld's, and in a host that is otherwise no magnet a small one on the cell alone may be an artefact. atoms_near lists those within 3.6 Å of the guest, by their x, y and z from it in Å. band is at the one k-point, and gives each image's distance of the guest from its start in Å, and its energy in eV. Of the other bands, an unfinished one was usually stopped as too high, so its top is no saddle, and one to no well ends under 0.05 eV below its top. band's_warnings are the program's own codes. estimated_change_at_a_relaxed_volume_eV comes from the pressures and the bulk modulus, and isn't included in any value.", "lab_check": "This sort of host hasn't been checked. In metallic glasses, changes between guests in the main method's mean activation over the host's own atom missed those in measured activation energies of diffusion by 105% of their size.", "known_errors": "Sites differ, and one guest's barriers in one host scatter by a median 60% of their mean. A missed path leaves a barrier too high. Twice as many bowed paths from another seed moved 48 barriers by a mean of 0.000 eV (0.0% of their mean size). Going from the one k-point to the mesh moved 1309 barriers of voids and vacancies by a mean of 0.05 eV (5% of their mean size), and a 3×3×3 mesh then moved 16 voids' barriers by a mean of 0.02 eV (1% of their mean size). VASP's r²SCAN, on the same structures, differed from 23 barriers by a mean of 0.005 eV (0.5% of their mean size). The test of a top's order left 13 voids' barriers unchanged, 12 of them in metallic glasses. Three more, in trial cells of nitrides, gave no comparison, as the repeat found a lower start. No larger cell was tried.", "note": "These cells have only 0.4 to 0.9 N beside each Si, against 2.2 to 3.2 in our W–Si–N glasses with more N. So fast a quench may leave too few Si–N bonds, and the effect on these values is untested.", "the_host": {"cells": "3 periodic cells with no surface, chosen from four or five for a low energy and no strong Bragg peak, though so small a cell can be partly ordered or demixed. Learned potentials quenched them from the melt (NEP89, under 1 GPa, at about 8 and 30 K/ps; PET-MAD-S 1.6 at about 200 K/ps), with springs to keep hot anions from pairing. The learned PET-MAD-S 1.6 annealed each briefly and kept whichever of 340 or more local disturbances, swaps of unlike atoms among them, lowered it, and r²SCAN relaxed it to about zero stress. Such a glass can still settle further, and a deposited film can be more porous, less pure or crystalline.", "atoms_in_a_cell": {"N": 33, "Si": 22, "W": 55}, "in_r²SCAN_without_spin": {"density_g_cm3": 13.04, "one_cell's_rough_bulk_modulus_GPa": 250, "states_at_the_Fermi_level_per_eV_and_atom": 0.35, "mean_Bader_charges_e": {"N": -1.6, "Si": 0.22, "W": 0.87}}}, "over_the_hops": {"on_W_sites": {"substitution_energy_eV": {"count": 4, "mean": {"r²SCAN": -1.21, "PBEsol": -1.05, "RPBE": -1.08}, "r²SCAN's_range": [-1.68, -0.79], "r²SCAN's_standard_error": 0.18, "methods'_agreement_beyond_0.05_eV": {"on_each_member's_sign": {"agree": 4, "disagree": 0}, "on_each_pair's_order": {"agree": 6, "disagree": 0}}}, "binding_to_the_vacancy_eV": {"count": 3, "mean": {"r²SCAN": 0.1, "PBEsol": 0.02, "RPBE": 0.06}, "r²SCAN's_range": [0.04, 0.22], "r²SCAN's_standard_error": 0.06, "methods'_agreement_beyond_0.05_eV": {"on_each_member's_sign": {"agree": 0, "disagree": 1, "too_close_to_tell": 2}, "on_each_pair's_order": {"agree": 0, "disagree": 2, "too_close_to_tell": 1}}}, "barrier_eV": {"count": 4, "mean": {"r²SCAN": 1.2, "PBEsol": 1.38, "RPBE": 1.13}, "r²SCAN's_range": [0.31, 1.83], "r²SCAN's_standard_error": 0.32, "methods'_agreement_beyond_0.05_eV": {"on_each_member's_sign": {"agree": 4, "disagree": 0}, "on_each_pair's_order": {"agree": 6, "disagree": 0}}}, "activation_over_the_host's_own_atom_eV": {"count": 3, "mean": {"r²SCAN": -0.36, "PBEsol": -0.13, "RPBE": -0.22}, "r²SCAN's_range": [-0.75, 0.2], "r²SCAN's_standard_error": 0.29, "methods'_agreement_beyond_0.05_eV": {"on_each_member's_sign": {"agree": 3, "disagree": 0}, "on_each_pair's_order": {"agree": 3, "disagree": 0}}}}}, "hops": [{"hop": 1, "cell": 1, "between_sites_of": "W", "barrier_eV": {"r²SCAN": 0.31, "PBEsol": 0.5, "RPBE": 0.35}, "end_over_start_eV": {"r²SCAN": -0.18, "PBEsol": -0.14, "RPBE": -0.19}, "substitution_energy_eV": {"r²SCAN": -1.27, "PBEsol": -1.1, "RPBE": -1.16}, "binding_to_the_vacancy_eV": {"r²SCAN": 0.22, "PBEsol": -0.07, "RPBE": 0.07}, "activation_over_the_host's_own_atom_eV": {"r²SCAN": -0.53, "PBEsol": -0.16, "RPBE": -0.32}, "barrier_of_the_host's_own_atom_eV": {"r²SCAN": 0.62, "PBEsol": 0.72, "RPBE": 0.6}, "vacancy's_formation_energy_with_no_guest_eV": {"r²SCAN": 0.87, "PBEsol": 1.11, "RPBE": 0.58}, "log10_of_the_hop's_rate_per_s": {"100 °C": {"r²SCAN": 8.7, "PBEsol": 6.2, "RPBE": 8.2, "spread": 2.5}, "400 °C": {"r²SCAN": 10.8, "PBEsol": 9.4, "RPBE": 10.6, "spread": 1.4}}, "in_r²SCAN": {"with_no_vacancy": {"distance_from_the_site_Å": 0.1, "neighbours": {"N": {"count": 4, "shortest_Å": 2.04, "mean_Å": 2.15}, "Si": {"count": 3, "shortest_Å": 2.54, "mean_Å": 2.83}, "W": {"count": 6, "shortest_Å": 2.44, "mean_Å": 2.96}}, "charge_e": 1.21, "volume_Å³": 9.7, "moment_μB": 0.0}, "at_the_start": {"neighbours": {"N": {"count": 4, "shortest_Å": 2.02, "mean_Å": 2.16}, "Si": {"count": 2, "shortest_Å": 2.59, "mean_Å": 2.73}, "W": {"count": 4, "shortest_Å": 2.78, "mean_Å": 3.0}}, "charge_e": 1.36, "volume_Å³": 11.1, "moment_μB": 1.5, "cell's_moment_μB": 1.2, "moment's_size_in_each_method_μB": {"r²SCAN": 1.5, "PBEsol": 0.9, "RPBE": 1.2}, "atoms_near": "N -1.82 -0.34 -0.80; N 0.91 -1.41 1.37; N -0.13 1.67 -1.41; N 2.25 0.18 -0.31; Si 0.93 -1.45 -1.93; W -2.06 1.77 -0.60; Si 2.43 -1.46 0.52; W 1.92 2.19 -0.13; W -1.42 -2.42 -1.11; Si 0.27 0.95 -2.99; W -3.09 -0.78 0.73; N -1.02 1.65 2.72; N 2.18 -2.35 -1.02; N -0.55 -3.39 0.50; N 0.51 3.45 0.33"}, "at_the_top": {"neighbours": {"N": {"count": 4, "shortest_Å": 2.08, "mean_Å": 2.18}, "Si": {"count": 1, "shortest_Å": 2.88, "mean_Å": 2.88}, "W": {"count": 7, "shortest_Å": 2.72, "mean_Å": 3.21}}, "charge_e": 1.37, "volume_Å³": 11.1, "moment_μB": 1.7, "cell's_moment_μB": 1.6, "moment's_size_in_each_method_μB": {"r²SCAN": 1.7, "PBEsol": 1.1, "RPBE": 1.4}, "atoms_near": "N 0.79 -1.67 0.95; N -0.21 1.28 -1.69; N -1.91 -0.66 -1.02; N 2.16 -0.06 -0.69; W 1.81 1.96 -0.54; W -2.15 1.44 -0.98; N -1.12 1.36 2.26; Si 2.32 -1.70 0.11; W 0.95 1.72 2.49; Si 1.06 -1.68 -2.50; N 0.39 3.21 -0.08; W 1.17 -1.17 2.90; Si 0.15 0.66 -3.31; W -3.29 -1.03 0.40; W -1.10 3.08 1.23; W -1.74 -2.70 -1.47"}, "moving_most_across_the_top": "the guest", "at_the_end": {"neighbours": {"N": {"count": 4, "shortest_Å": 1.93, "mean_Å": 2.25}, "W": {"count": 7, "shortest_Å": 2.69, "mean_Å": 3.08}}, "charge_e": 1.34, "volume_Å³": 11.8, "moment_μB": 1.7, "cell's_moment_μB": 1.6, "moment's_size_in_each_method_μB": {"r²SCAN": 1.7, "PBEsol": 0.9, "RPBE": 1.3}}, "jump_Å": 1.99, "neighbours_left_behind": 6, "other_atoms_that_moved_over_1_Å": [], "band": [[0.0, 0.0], [0.1, 0.11], [0.5, 0.32], [1.0, 0.12], [1.1, -0.03], [1.1, -0.1], [1.4, -0.16], [1.6, -0.22], [2.0, -0.09]], "band's_warnings": ["neb_end_point"], "moved_with_spin": true, "rise_in_the_cell's_pressure_from_start_to_top_GPa": 0.4, "estimated_change_at_a_relaxed_volume_eV": {"barrier": 0.0}}}, {"hop": 2, "cell": 2, "between_sites_of": "W", "barrier_eV": {"r²SCAN": 1.45, "PBEsol": 1.52}, "end_over_start_eV": {"r²SCAN": 1.05, "PBEsol": 0.82, "RPBE": 0.96}, "substitution_energy_eV": {"r²SCAN": -0.79, "PBEsol": -0.66, "RPBE": -0.69}, "binding_to_the_vacancy_eV": {"r²SCAN": 0.04, "PBEsol": 0.03, "RPBE": 0.04}, "activation_over_the_host's_own_atom_eV": {"r²SCAN": -0.75, "PBEsol": -0.42, "RPBE": -0.59}, "barrier_of_the_host's_own_atom_eV": {"r²SCAN": 2.16, "PBEsol": 1.92, "RPBE": 2.09}, "vacancy's_formation_energy_with_no_guest_eV": {"r²SCAN": 1.07, "PBEsol": 1.34, "RPBE": 0.92}, "log10_of_the_hop's_rate_per_s": {"100 °C": {"r²SCAN": -6.6, "PBEsol": -7.6, "RPBE": -8.0, "spread": 1.4}, "400 °C": {"r²SCAN": 2.3, "PBEsol": 1.8, "RPBE": 1.6, "spread": 0.7}}, "in_r²SCAN": {"with_no_vacancy": {"distance_from_the_site_Å": 0.0, "neighbours": {"N": {"count": 1, "shortest_Å": 1.9, "mean_Å": 1.9}, "Si": {"count": 4, "shortest_Å": 2.54, "mean_Å": 2.67}, "W": {"count": 9, "shortest_Å": 2.69, "mean_Å": 3.04}}, "charge_e": 1.06, "volume_Å³": 10.0, "moment_μB": 0.0}, "at_the_start": {"neighbours": {"N": {"count": 1, "shortest_Å": 1.89, "mean_Å": 1.89}, "Si": {"count": 3, "shortest_Å": 2.57, "mean_Å": 2.61}, "W": {"count": 8, "shortest_Å": 2.59, "mean_Å": 3.02}}, "charge_e": 1.07, "volume_Å³": 10.5, "moment_μB": 0.0, "atoms_near": "N 1.68 0.72 -0.50; Si -2.23 0.90 0.92; W 1.15 -1.64 1.64; Si -0.94 -2.44 0.20; Si -0.48 -1.12 -2.33; W -0.17 1.06 2.47; W -2.55 -0.75 -0.95; W 1.28 2.70 -0.11; Si -1.02 2.87 0.69; W 2.62 0.74 1.55; W 1.33 -2.58 -1.33; Si 2.60 0.57 -1.96; W -2.16 -1.16 2.21; W -2.20 2.20 -1.42; N 2.60 -1.23 -2.04"}, "at_the_top": {"neighbours": {"N": {"count": 2, "shortest_Å": 2.11, "mean_Å": 2.15}, "Si": {"count": 2, "shortest_Å": 2.6, "mean_Å": 2.62}, "W": {"count": 9, "shortest_Å": 2.85, "mean_Å": 3.17}}, "charge_e": 1.23, "volume_Å³": 11.0, "moment_μB": 1.7, "cell's_moment_μB": 1.6, "moment's_size_in_each_method_μB": {"r²SCAN": 1.7, "PBEsol": 1.0, "RPBE": 1.4}}, "moving_most_across_the_top": "the guest", "at_the_end": {"neighbours": {"N": {"count": 3, "shortest_Å": 1.97, "mean_Å": 2.07}, "Si": {"count": 2, "shortest_Å": 2.58, "mean_Å": 2.64}, "W": {"count": 9, "shortest_Å": 2.86, "mean_Å": 3.1}}, "charge_e": 1.33, "volume_Å³": 9.9, "moment_μB": 0.6, "cell's_moment_μB": 0.4, "moment's_size_in_each_method_μB": {"r²SCAN": 0.6, "PBEsol": 0.0, "RPBE": 0.0}}, "jump_Å": 2.86, "neighbours_left_behind": 8, "other_atoms_that_moved_over_1_Å": [], "band": [[0.0, 0.0], [0.1, 0.13], [0.4, 0.43], [1.0, 1.34], [1.6, 1.45], [2.0, 1.46], [2.5, 1.52], [2.9, 1.3], [2.9, 1.04]], "moved_with_spin": true, "rise_in_the_cell's_pressure_from_start_to_top_GPa": -0.78, "estimated_change_at_a_relaxed_volume_eV": {"barrier": -0.04}}}, {"hop": 3, "cell": 2, "between_sites_of": "W", "no_binding": "Beside the vacancy the guest led to an arrangement that is lower for the host's own atom too, and that gain would count as binding.", "doubts": ["Some of these results are doubtful; see the notes after them."], "barrier_eV": {"r²SCAN": 1.19, "PBEsol": 1.41, "RPBE": 0.88}, "end_over_start_eV": {"r²SCAN": 0.94, "PBEsol": 1.01, "RPBE": 0.53}, "substitution_energy_eV": {"r²SCAN": -1.68, "PBEsol": -1.46, "RPBE": -1.5}, "barrier_of_the_host's_own_atom_eV": {"r²SCAN": 0.49, "PBEsol": 0.6, "RPBE": 0.44}, "log10_of_the_hop's_rate_per_s": {"100 °C": {"r²SCAN": -3.2, "PBEsol": -6.1, "RPBE": 1.0, "spread": 7.1}, "400 °C": {"r²SCAN": 4.2, "PBEsol": 2.6, "RPBE": 6.6, "spread": 4.0}}, "in_r²SCAN": {"with_no_vacancy": {"distance_from_the_site_Å": 0.1, "neighbours": {"N": {"count": 4, "shortest_Å": 1.88, "mean_Å": 1.97}, "W": {"count": 8, "shortest_Å": 2.78, "mean_Å": 3.03}}, "charge_e": 1.58, "volume_Å³": 8.8, "moment_μB": 0.4, "cell's_moment_μB": 0.4, "moment's_size_in_each_method_μB": {"r²SCAN": 0.4, "PBEsol": 0.0, "RPBE": 0.0}}, "at_the_start": {"neighbours": {"N": {"count": 4, "shortest_Å": 1.86, "mean_Å": 2.03}, "Si": {"count": 1, "shortest_Å": 2.58, "mean_Å": 2.58}, "W": {"count": 6, "shortest_Å": 2.73, "mean_Å": 2.96}}, "charge_e": 1.49, "volume_Å³": 9.1, "moment_μB": 0.0, "atoms_near": "N 1.74 -0.61 0.23; N -1.07 1.56 0.23; N -0.89 -1.70 -0.25; N 0.26 0.55 -2.33; Si 2.08 1.10 1.06; W -1.38 0.92 2.17; W -0.94 -1.09 -2.35; W 0.99 -2.61 0.14; W -1.31 -1.99 1.81; N 0.95 -2.18 -1.91; W 0.23 3.10 0.69; W 1.71 1.93 -2.11; Si -3.35 -0.38 0.75"}, "at_the_top": {"neighbours": {"N": {"count": 2, "shortest_Å": 1.88, "mean_Å": 1.99}, "Si": {"count": 2, "shortest_Å": 2.61, "mean_Å": 2.64}, "W": {"count": 5, "shortest_Å": 2.67, "mean_Å": 2.96}}, "charge_e": 1.24, "volume_Å³": 11.4, "moment_μB": 0.9, "cell's_moment_μB": 0.6, "moment's_size_in_each_method_μB": {"r²SCAN": 0.9, "PBEsol": 0.0, "RPBE": 0.0}}, "moving_most_across_the_top": "Si, 2.6 Å from the guest", "at_the_end": {"neighbours": {"N": {"count": 2, "shortest_Å": 1.88, "mean_Å": 1.95}, "Si": {"count": 2, "shortest_Å": 2.86, "mean_Å": 2.92}, "W": {"count": 8, "shortest_Å": 2.63, "mean_Å": 2.98}}, "charge_e": 1.19, "volume_Å³": 10.9, "moment_μB": 0.5, "cell's_moment_μB": 0.6, "moment's_size_in_each_method_μB": {"r²SCAN": 0.4, "PBEsol": 0.0, "RPBE": 0.0}}, "jump_Å": 2.63, "neighbours_left_behind": 6, "other_atoms_that_moved_over_1_Å": ["Si 2.1"], "band": [[0.0, 0.0], [0.1, 0.2], [0.4, 0.34], [1.1, 0.91], [1.6, 0.73], [2.1, 0.85], [2.6, 0.94], [2.7, 1.14], [2.7, 0.97], [2.6, 0.94], [2.6, 0.89]], "moved_with_spin": true, "rise_in_the_cell's_pressure_from_start_to_top_GPa": 1.44, "estimated_change_at_a_relaxed_volume_eV": {"barrier": 0.07}}, "notes_on_the_results": {"doubts": ["The motion across the top is chiefly that of other atoms, so the barrier of the hopping atom's own step may differ.", "At the start, a host atom lies over 1 Å from its place in the hop of the host's own atom."]}}, {"hop": 4, "cell": 3, "between_sites_of": "W", "barrier_eV": {"r²SCAN": 1.83, "PBEsol": 2.11, "RPBE": 1.76}, "end_over_start_eV": {"r²SCAN": -0.1, "PBEsol": 0.1, "RPBE": -0.1}, "substitution_energy_eV": {"r²SCAN": -1.1, "PBEsol": -0.97, "RPBE": -0.97}, "binding_to_the_vacancy_eV": {"r²SCAN": 0.05, "PBEsol": 0.09, "RPBE": 0.08}, "activation_over_the_host's_own_atom_eV": {"r²SCAN": 0.2, "PBEsol": 0.2, "RPBE": 0.24}, "barrier_of_the_host's_own_atom_eV": {"r²SCAN": 1.58, "PBEsol": 1.82, "RPBE": 1.44}, "vacancy's_formation_energy_with_no_guest_eV": {"PBEsol": 1.72, "RPBE": 1.43}, "log10_of_the_hop's_rate_per_s": {"100 °C": {"r²SCAN": -11.9, "PBEsol": -15.6, "RPBE": -10.9, "spread": 4.7}, "400 °C": {"r²SCAN": -0.6, "PBEsol": -2.7, "RPBE": -0.1, "spread": 2.6}}, "in_r²SCAN": {"with_no_vacancy": {"distance_from_the_site_Å": 0.3, "neighbours": {"N": {"count": 2, "shortest_Å": 1.92, "mean_Å": 2.02}, "Si": {"count": 3, "shortest_Å": 2.54, "mean_Å": 2.66}, "W": {"count": 8, "shortest_Å": 2.77, "mean_Å": 2.98}}, "charge_e": 1.2, "volume_Å³": 9.7, "moment_μB": 0.3, "cell's_moment_μB": 0.3, "moment's_size_in_each_method_μB": {"r²SCAN": 0.3, "PBEsol": 0.0, "RPBE": 0.0}}, "at_the_start": {"neighbours": {"N": {"count": 2, "shortest_Å": 1.96, "mean_Å": 2.03}, "Si": {"count": 3, "shortest_Å": 2.5, "mean_Å": 2.62}, "W": {"count": 7, "shortest_Å": 2.74, "mean_Å": 2.97}}, "charge_e": 1.14, "volume_Å³": 10.0, "moment_μB": 0.0, "atoms_near": "N -0.27 0.05 -1.94; N 1.39 -1.46 0.59; Si -1.29 0.90 1.94; Si 1.29 2.30 -0.18; Si -2.46 0.99 -0.57; W -0.31 -2.70 0.37; W 2.61 0.23 0.92; W 1.61 0.71 -2.22; W -2.47 -1.17 0.77; W 0.57 -0.91 2.69; W -0.30 -1.82 -2.56; W 2.04 -2.57 -1.25"}, "at_the_top": {"neighbours": {"Si": {"count": 2, "shortest_Å": 2.43, "mean_Å": 2.45}, "W": {"count": 6, "shortest_Å": 2.64, "mean_Å": 2.94}}, "charge_e": 0.89, "volume_Å³": 12.7, "moment_μB": 1.2, "cell's_moment_μB": 0.9, "moment's_size_in_each_method_μB": {"r²SCAN": 1.3, "PBEsol": 0.0, "RPBE": 0.5}, "atoms_near": "Si 0.82 1.33 -1.86; Si -1.84 -0.72 1.50; W 2.20 -1.44 0.30; W -2.38 1.39 0.30; W 2.22 1.55 0.88; W 0.03 2.94 0.50; N -0.64 -1.55 -2.63; Si -2.89 -0.56 -1.14; W 0.08 -2.42 2.06; W 1.18 -0.89 -2.87; N 1.01 -3.08 -0.01; N -1.44 2.89 -0.89"}, "moving_most_across_the_top": "the guest", "at_the_end": {"neighbours": {"N": {"count": 1, "shortest_Å": 2.01, "mean_Å": 2.01}, "Si": {"count": 2, "shortest_Å": 2.36, "mean_Å": 2.56}, "W": {"count": 9, "shortest_Å": 2.7, "mean_Å": 2.96}}, "charge_e": 1.01, "volume_Å³": 10.7, "moment_μB": 0.6, "cell's_moment_μB": 0.4, "moment's_size_in_each_method_μB": {"r²SCAN": 0.6, "PBEsol": 0.0, "RPBE": 0.0}}, "jump_Å": 3.09, "neighbours_left_behind": 8, "other_atoms_that_moved_over_1_Å": [], "band": [[0.0, 0.0], [0.1, 0.16], [0.4, 0.53], [0.9, 0.9], [1.3, 1.55], [1.7, 1.76], [2.1, 1.7], [2.4, 1.6], [2.8, 0.74], [3.1, 0.09], [3.1, -0.05]], "moved_with_spin": true, "rise_in_the_cell's_pressure_from_start_to_top_GPa": 0.82, "estimated_change_at_a_relaxed_volume_eV": {"barrier": 0.02}}}], "run_times": ["r²SCAN relaxations and elastic bands in our DFT code, for a hop into a vacancy, 4 runs (109 atoms): 31 to 70 s each on one H200.", "searches for lower electronic states, and single points in r²SCAN, PBEsol and RPBE, in our DFT code, 4 runs (109 atoms): 2,200 to 2,543 s each on 16 vCPUs (AMD EPYC).", "a search for paths on the learned potential PET-MAD-S 1.6, 4 runs (109 atoms): 464 to 676 s each on 4 vCPUs (AMD EPYC, Intel Xeon).", "r²SCAN relaxations and elastic bands in our DFT code, for a hop into a vacancy, 4 runs (109 atoms): 81 to 259 s each on one H100.", "searches for lower electronic states, and single points in r²SCAN, PBEsol and RPBE, in our DFT code, 8 runs (109 to 110 atoms): 33 to 96 s each on one H100.", "r²SCAN relaxations in our DFT code, of a guest on the host's site, 4 runs (110 atoms): 229 to 627 s each on 8 vCPUs (AMD EPYC 9755).", "r²SCAN relaxation of an element's crystal in our DFT code, 2 runs (1 atoms): 9 to 10 s each on 8 vCPUs (AMD EPYC).", "PBEsol relaxation of an element's crystal in our DFT code, 2 runs (1 atoms): 7 to 8 s each on 8 vCPUs (AMD EPYC).", "RPBE relaxation of an element's crystal in our DFT code, 2 runs (1 atoms): 8 s each on 8 vCPUs (AMD EPYC).", "searches for lower electronic states, and single points in r²SCAN, PBEsol and RPBE, in our DFT code, 3 runs (110 atoms): 29 to 40 s each on one H200."]}